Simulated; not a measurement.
{"formula": "Li2AgNbS4", "space_group": "Pmn2_1", "property": "band gap", "method": {"name": "HSE06, without phonons or spin–orbit coupling, but for the values that name the coupling", "program": "dft", "known_error": "In our tests on nine compounds of Cu with an early transition metal, HSE06 was usually too wide, by 0.3 eV on average, and in two such oxides of Ag it was within 0.25."}, "notes": ["HSE06's band edges were sought on its k-mesh, at points where the ground state's bands lie at or near their edges, and where its own levels pointed to a narrower gap. So a place that symmetry doesn't fix is usually taken from those bands, and is only rough.", "Coordinates of k are in the reciprocal axes of the conventional cell."], "structure": {"cell": {"a": 7.933, "b": 6.874, "c": 6.541}, "sites": [["Li", "4b", 0.2475, 0.1679, 0], ["Ag", "2a", 0, 0.3485, 0.4939], ["Nb", "2a", 0, 0.6744, 0.0022], ["S", "2a", 0, 0.3559, 0.1061], ["S", "2a", 0, 0.6897, 0.6538], ["S", "4b", 0.2358, 0.8288, 0.1226]], "relaxed_in": "r²SCAN", "starting_structure": "a calculated one from the Alexandria database"}, "values": {"band_gap_eV": 2.82, "gap_type": "indirect, but nearly direct", "valence_top_at": "zone-boundary point k = (0, 0.5, 0)", "conduction_bottom_at": "near k = (0, 0.5, 0.3)", "least_direct_gap_eV": 2.84, "least_direct_gap_at": "zone-boundary point k = (0, 0.5, 0)", "band_gap_with_spin_orbit_eV": 2.81}, "ground_state": {"method": "r²SCAN", "program": "dft", "energy_above_hull_meV_per_atom": 9, "band_gap_eV": 2.19, "magnetic_order": "none"}, "notes_on_the_results": {"notes": ["At their nearest, the two edges' k-points lie 0.29 Å⁻¹ apart.", "The gap with spin–orbit coupling is HSE06's, less the 0.01 eV that the coupling takes from the gap in r²SCAN on this structure."]}, "run_times": {"this_property": ["HSE06 single point with band energies (16 atoms, 36 k-points, bands at 9 k-points): 46 s on 16 vCPUs (Intel Xeon).", "r²SCAN+SOC single point with band energies (16 atoms, 36 k-points, with a search for the band edges over many further k-points): 58 s on 16 vCPUs (AMD EPYC).", "Together these used 28 vCPU-minutes.", "Of these, the runs added for a study of the band edges with spin–orbit coupling (methods run: r²SCAN+SOC) used 15 vCPU-minutes.", "A calculation may also rest on runs that weren't added for it."]}}